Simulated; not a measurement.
{"formula": "La11Y5O24", "space_group": "C2", "property": "band gap under pressure", "method": {"name": "r²SCAN, from cells of slightly less and more volume with the shape and atoms relaxed, at 0 K", "program": "dft", "known_error": "In our tests of r²SCAN on nine mostly stiff crystals without moments, the gap's dE/d ln V was on average 1.0 eV from the measured one and its dE/dP 7 meV per GPa, though a soft crystal's error per GPa can be many times that."}, "notes": ["The remaining notes are on the crystal's structure and ground state.", "The gap in r²SCAN is typically 20 to 30% too narrow, by our tests."], "caution": "Some of these results are doubtful; see the notes after them.", "values": {"gap_slope_with_pressure_meV_per_GPa": -2.0, "gap_slope_with_log_volume_eV": 0.25, "least_direct_gap_slope_with_log_volume_eV": -0.31, "hydrostatic_bulk_modulus_GPa": 124}, "structure": {"cell": {"a": 15.718, "b": 11.13, "c": 11.132, "beta": 134.73}, "sites": [["La", "2a", 0, 0, 0], ["La", "2a", 0, 0.4984, 0], ["La", "2b", 0, 0.937, 0.5], ["La", "4c", 0.2164, 0.4661, 0.4687], ["La", "4c", 0.22, 0.9683, 0.9707], ["La", "4c", 0.2474, 0.7151, 0.7157], ["La", "4c", 0.2494, 0.2198, 0.779], ["Y", "2b", 0, 0.4321, 0.5], ["Y", "4c", 0.0005, 0.2191, 0.7487], ["Y", "4c", 0.0018, 0.7154, 0.7498], ["O", "4c", 0.0895, 0.5838, 0.4798], ["O", "4c", 0.0953, 0.8442, 0.9792], ["O", "4c", 0.0965, 0.0921, 0.7115], ["O", "4c", 0.0962, 0.3439, 0.2123], ["O", "4c", 0.1237, 0.3587, 0.7713], ["O", "4c", 0.1267, 0.0831, 0.2828], ["O", "4c", 0.1263, 0.8492, 0.4712], ["O", "4c", 0.1269, 0.5836, 0.974], ["O", "4c", 0.1284, 0.3151, 0.5094], ["O", "4c", 0.1344, 0.1244, 0.0101], ["O", "4c", 0.1348, 0.6225, 0.2612], ["O", "4c", 0.1353, 0.8141, 0.7584]], "relaxed_in": "r²SCAN", "starting_structure": "a guess, made by putting other elements into another crystal's structure, and relaxing or resizing it with learned potentials"}, "ground_state": {"method": "r²SCAN", "program": "dft", "energy_above_hull_meV_per_atom": 26, "band_gap_eV": 3.56, "magnetic_order": "none"}, "notes_on_the_results": {"notes": ["With 2% less and more volume (steps of 0.02 in ln V), and the shape and atoms relaxed, the pressure changes by +2.60 and −2.37 GPa, which is a bulk modulus of 124 GPa. Each 1% of volume changes a by 0.34%, b by 0.34% and c by 0.34%, and the angles too.", "The r²SCAN gap changes by −6 meV when squeezed and by +4 meV when stretched, so dE/d ln V is 0.25 eV and dE/dP is −2.0 meV per GPa.", "The least direct gap changes by +4 meV when squeezed and by −9 meV when stretched, so its dE/d ln V is −0.31 eV and its dE/dP is 2.5 meV per GPa. The two sides differ, so that slope is rough.", "A slope of under 1 eV in the volume is within the method's error, so even its sign is unsure."]}, "run_times": {"this_property": ["r²SCAN relaxation in a fixed cell, 7 runs (40 atoms, 4×4×4 k-mesh): from 77 s (3 steps) to 2.9 min (4 steps) on 16 vCPUs (AMD EPYC), summing to 14 min.", "r²SCAN single point with band energies, 3 runs (40 atoms, 16 k-points, bands at 44 k-points): 57 to 74 s each on 16 vCPUs (AMD EPYC), summing to 3.3 min.", "Together these used 4.7 vCPU-hours."]}}